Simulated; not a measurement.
{"formula": "Ba3NpF10", "space_group": "Cmcm", "property": "relaxed structure and formation energy", "method": {"name": "r²SCAN+U (U = 1 eV on Np)", "program": "dft", "known_error": "On 18 oxides and halides of Np and Pu in our tests, each left out of the fit of its elements' energies, it missed measured formation enthalpies by 0.04 eV per atom on average, but, partly against estimated enthalpies, it put some halides 0.05 to 0.27 too low."}, "notes": ["A learned potential took the relaxation's first steps, and DFT finished it. No distortion of lower symmetry was looked for, except any that an order of spins or orbitals brings, so the crystal may be unstable against one.", "The values with spin–orbit coupling rest on a further run, with no atom moved and the spins started along c. All the others leave it out.", "The hull is built from a list of measured and predicted phases of these elements, in the same method. Most of those were relaxed by a learned potential and then loosely by DFT, which in a few left the potential's cell as it was.", "The energies of the metals with a U, and of O₂, F₂ and Cl₂, each have a shift that is fitted to measured formation enthalpies.", "In our tests on halides, partly against estimated enthalpies, the method favoured trivalent Np too much, by up to 0.25 eV per atom, which bears on the energy above the hull.", "A label such as Ba1 counts that element's sites, in the structure's order.", "The formation energy is relative to bcc Ba, Np's fitted energy and F₂'s fitted energy.", "Our list of phases has no other structure of this formula, so none was compared.", "The moments on neptunium are the spins alone, without the orbital moment, which opposes the spin and is usually as large or larger. The real moments on neptunium, and their order, may be quite different, or they may vanish.", "Neptunium has no stable isotope, so this crystal is radioactive.", "The formation energy isn't corrected for spin–orbit coupling.", "In our tests on NpO₂ and PuO₂, the gap in r²SCAN+U was 0.9 to 1.4 eV too narrow (against the measured gaps in McCleskey et al., J. Appl. Phys. 113, 013515, 2013).", "r²SCAN+U can choose the wrong magnetic order, or give one to a crystal that really has none."], "caution": "Some of these results are doubtful; see the notes after them.", "values": {"formation_energy_eV_per_atom": -4.156, "energy_above_hull_meV_per_atom": 0, "band_gap_eV": 2.59, "gap_is_direct": true, "least_direct_gap_eV": 2.59, "density_g_per_cm3": 5.93, "volume_Å3_per_atom": 16.77, "magnetic_order": "ferromagnetic", "kind_of_order_is_decided_in_this_method": false, "net_moment_μB_per_formula_unit": 3.0, "band_gap_with_spin_orbit_eV": 2.51, "dimensions_of_bonding": 3, "is_polar": false, "nearest_neighbours_Å": {"Np–F": 2.19, "Ba–F": 2.63}, "neighbours": {"Ba1": "8 F (4 at 2.63 and 4 at 2.73 Å) [BaF₈ cube]", "Ba2": "11 F at 2.71 to 3.19 Å", "Np": "8 F (2 at 2.19, 2 at 2.26 and 4 at 2.32 Å) [NpF₈ square antiprism]", "F1": "4 Ba (2 at 2.63 and 2 at 2.71 Å)", "F2": "1 Np at 2.19 Å and 2 Ba at 2.71 Å", "F3": "1 Np at 2.26 Å and 3 Ba (1 at 2.72 and 2 at 3.19 Å)", "F4": "1 Np at 2.32 Å and 3 Ba (1 at 2.73, 1 at 2.75 and 1 at 2.98 Å)"}, "lowest_mixture_of_other_formulas": [{"formula": "Ba2NpF8", "space_group": "C2/m", "share_of_atoms": 0.786, "formation_energy_eV_per_atom": -4.123, "structure_is_from": "Alexandria"}, {"formula": "BaF2", "space_group": "Fm-3m", "share_of_atoms": 0.214, "formation_energy_eV_per_atom": -4.197, "structure_is_from": "the Materials Project"}], "energy_above_that_mixture_meV_per_atom": -17}, "structure": {"cell": {"a": 11.146, "b": 13.416, "c": 6.28}, "sites": [["Ba", "4c", 0, 0.1092, 0.25], ["Ba", "8g", 0.2164, 0.3898, 0.25], ["Np", "4c", 0, 0.6803, 0.25], ["F", "8e", 0.1361, 0, 0], ["F", "8f", 0, 0.4003, 0.0538], ["F", "8g", 0.1704, 0.5893, 0.25], ["F", "16h", 0.1236, 0.227, 0.5286]], "relaxed_in": "r²SCAN+U (U = 1 eV on Np)", "before_relaxation": {"source": "a guess, made by putting other elements into another crystal's structure, and relaxing or resizing it with learned potentials", "space_group": "Cmcm", "cell": {"a": 11.124, "b": 13.458, "c": 6.236}, "sites": [["Ba", "4c", 0, 0.1082, 0.25], ["Ba", "8g", 0.2161, 0.3908, 0.25], ["Np", "4c", 0, 0.6816, 0.25], ["F", "8e", 0.1368, 0, 0], ["F", "8f", 0, 0.4006, 0.0531], ["F", "8g", 0.1693, 0.5906, 0.25], ["F", "16h", 0.1233, 0.2259, 0.5277]]}}, "notes_on_the_results": {"notes": ["The lowest orders that were compared lie within 1 meV per magnetic atom of each other, so in this method the crystal would order only below about 10 K, if at all, unless other pairs of spins couple more strongly.", "Through its 8 F, Ba1 shares edges with 10 Ba and 2 Np. Through its 11 F, Ba2 shares faces with 2 Ba and 2 Np, edges with 7 Ba and 1 Np, and corners with 2 Ba and 1 Np. Through its 8 F, Np shares faces with 4 Ba, edges with 4 Ba, and corners with 2 Ba.", "The relaxed crystal is itself among the listed phases, one built by analogy with a form of Ba₃ZrF₁₀.", "The magnetic order is undecided, since the lowest states are too close to rank with confidence.", "Occupations of the f shells' natural orbitals, out of 1 for each spin, with U = 1 eV on Np: Np, majority 1.00 × 2, 0.99, 0.09, 0.08, 0.06, 0.05 and minority 0.07, 0.06, 0.05 × 2, 0.04, 0.03 × 2. These 5f orbitals are found without spin–orbit coupling, which would mix them, so the real states are combinations of them.", "The electrons with a U may settle in several states, and this is the lowest that a search found in this cell.", "The band gap is direct, at Γ. Both edges of the gap belong to the majority spin."]}, "run_times": {"relaxation_and_ground_state": ["The learned potential PET-OMat, first guess at the structure, which DFT may not use (28 atoms): 11 s on 4 vCPUs (AMD EPYC).", "r²SCAN+U single point, 8 runs (28 atoms): from 32 s (24 k-points, light settings) to 94 s (24 k-points, spin-polarised) on 4 vCPUs (Intel Xeon), summing to 8.9 min.", "r²SCAN+U single point, 8 runs (spin-polarised): from 19 s (56 atoms, 16 k-points, light settings) to 2.2 min (28 atoms, 90 k-points) on 16 vCPUs, summing to 5.9 min.", "r²SCAN+U search for the lowest filling of the orbitals, 2 runs (28 atoms, 8 k-points, spin-polarised, light settings): 44 s to 5.6 min each on 4 vCPUs (Intel Xeon).", "r²SCAN+U relaxation (28 atoms, 24 k-points, spin-polarised, 9 steps): 2.1 min on 16 vCPUs (Intel Xeon).", "r²SCAN+U single point with band energies, 3 runs (28 atoms, spin-polarised): from 42 s (16 k-points, bands at 12 k-points) to 1.9 min (90 k-points, bands at 49 k-points) on 16 vCPUs (Intel Xeon), summing to 3.5 min.", "r²SCAN+U+SOC single point with band energies (28 atoms, 16 k-points, bands at 12 k-points): 97 s on 16 vCPUs (AMD EPYC).", "Together these used 4.5 vCPU-hours."]}}